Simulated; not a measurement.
{"formula": "NaLiRhO3", "space_group": "C2/m", "property": "electric field gradients and quadrupole couplings", "method": {"name": "r²SCAN", "program": "dft", "known_error": "In our tests on 74 crystals, none a known magnet or with a U, 83 quadrupole couplings lay typically 10% from the measured ones, but small ones can be far off, and in four salts with nearly degenerate d orbitals Fe's Mössbauer splittings were mostly 1.6 to 3 times too large."}, "notes": ["The gradients are for atoms at rest. Vzz is the tensor's principal value of largest size. A coupling is the size of eQVzz/h, for the isotope's tabulated quadrupole moment Q (Stone, IAEA, INDC(NDS)-0833, 2021). A site's number counts its element's sites in the structure's order.", "The gradients are those of the magnetic state, whose order, uneven filling of the orbitals or slight distortion can give a site a gradient or an asymmetry that the structure's symmetry forbids. Where it makes a site's atoms differ, the largest is given. An NQR line leaves out the hyperfine field of that order, which would split it.", "The remaining notes are on the crystal's structure and ground state.", "Without a U, r²SCAN can turn an insulating oxide or halide with moments into a metal.", "r²SCAN can give a metal moments that are too large, or that the real one lacks, and can choose the wrong order."], "caution": "The crystal's structure or ground state is in some doubt; see the notes after the results.", "structure": {"cell": {"a": 5.276, "b": 9.007, "c": 5.345, "beta": 107.84}, "sites": [["Na", "4g", 0, 0.3401, 0], ["Li", "2a", 0, 0, 0], ["Li", "2d", 0, 0.5, 0.5], ["Rh", "4h", 0, 0.1661, 0.5], ["O", "4i", 0.2008, 0, 0.7257], ["O", "8j", 0.2418, 0.3264, 0.7067]], "relaxed_in": "r²SCAN", "starting_structure": "a calculated one, made by putting other elements into a structure from the Materials Project or the Crystallography Open Database and relaxing it with the learned potential PET-OMat"}, "values": {"sites": {"Na": {"Vzz_1e21_V_per_m2": -0.64, "asymmetry": 0.33, "Vzz_axis": "at 42° to its shortest bond (to O)", "isotope": "23Na", "quadrupole_coupling_size_MHz": 1.62, "highest_NQR_line_MHz": 0.824}, "Li1": {"Vzz_1e21_V_per_m2": -0.23, "asymmetry": 0.31, "isotope": "7Li", "quadrupole_coupling_size_MHz": 0.221, "highest_NQR_line_MHz": 0.112}, "Li2": {"Vzz_1e21_V_per_m2": 0.12, "asymmetry": 0.1, "isotope": "7Li", "quadrupole_coupling_size_MHz": 0.116, "highest_NQR_line_MHz": 0.058}, "Rh": {"Vzz_1e21_V_per_m2": 4.36, "asymmetry": 0.76}, "O1": {"Vzz_1e21_V_per_m2": -7.53, "asymmetry": 0.47, "isotope": "17O", "quadrupole_coupling_size_MHz": 4.66, "highest_NQR_line_MHz": 1.34}, "O2": {"Vzz_1e21_V_per_m2": -7.64, "asymmetry": 0.54, "isotope": "17O", "quadrupole_coupling_size_MHz": 4.73, "highest_NQR_line_MHz": 1.35}}}, "ground_state": {"method": "r²SCAN", "program": "dft", "energy_above_hull_meV_per_atom": 13, "magnetic_order": "ferromagnetic"}, "notes_on_the_results": {"notes": ["At Li1, Li2, Rh, O1 and O2, a coarser mesh of k-points may change the gradient by up to a quarter, or by 0.04 × 10²¹ V/m² where it is small.", "The remaining notes are on the crystal's structure and ground state.", "The ground state leaves out spin–orbit coupling, which is strong on Rh, and can change or remove the moments, and with them the order and any gap."]}, "run_times": {"this_property": ["r²SCAN single point with electric field gradients, 2 runs (12 atoms, spin-polarised): 60 s (768 k-points) and 2.1 min (1,470 k-points) on 16 vCPUs (Intel Xeon)."]}}